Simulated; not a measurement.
{"formula": "K2IBr", "space_group": "R-3m", "property": "spin–orbit splittings at the band edges", "method": {"name": "r²SCAN with spin–orbit coupling", "program": "dft", "known_error": "In our tests on 11 semiconductors with no atom heavier than tellurium, r²SCAN's split-off energies were typically 5% under the measured ones (in Carrier and Wei, arXiv:cond-mat/0403409), while its gaps are usually too narrow, and its spin splittings have had only one test against measurement (Sakano et al., arXiv:1205.3005)."}, "notes": ["The bands, and so the gap, were made self-consistent with spin–orbit coupling, with no atom moved.", "The crystal has an inversion, which with time reversal keeps every level twofold, so no band's spins are split.", "The remaining notes are on the crystal's structure and ground state.", "The gap of a halide in r²SCAN+rVV10 is typically 25 to 35% too narrow, by our tests.", "With spin–orbit coupling a gap in r²SCAN+rVV10 is usually too narrow, so it needn't be nearer the real one than the gap without."], "caution": "Some of these results are doubtful; see the notes after them.", "structure": {"cell": {"a": 4.785, "c": 23.492}, "sites": [["K", "6c", 0, 0, 0.2439], ["I", "3a", 0, 0, 0], ["Br", "3b", 0, 0, 0.5]], "relaxed_in": "r²SCAN+rVV10", "starting_structure": "a calculated one from the Alexandria database"}, "values": {"r²SCAN_gap_without_the_coupling_eV": 4.52, "r²SCAN_gap_with_the_coupling_eV": 4.21, "valence_top_at": "Γ", "conduction_bottom_at": "Γ", "valence_spin_splitting_meV": 0, "valence_spin_splitting_coefficient_α_eV_Å": 0, "conduction_spin_splitting_meV": 0, "conduction_spin_splitting_coefficient_α_eV_Å": 0}, "ground_state": {"method": "r²SCAN+rVV10", "program": "dft", "energy_above_hull_meV_per_atom": 6, "magnetic_order": "none"}, "notes_on_the_results": {"notes": ["Without the coupling, the valence edge at Γ has three levels within 322 meV. With it, the second pair of levels there lies 247 meV lower than the first, and the third 1.02 eV lower. The closest fit to one threefold level has a split-off energy of 857 meV. That doesn't count as a value, since levels so far apart may be unrelated, and fit by chance.", "Without the coupling, the conduction edge isn't a threefold level that lies clear of the other bands, so it gets no split-off energy."]}, "run_times": {"this_property": ["r²SCAN single point, 2 runs (4 atoms): 4 s (64 k-points) and 9 s (256 k-points) on 4 vCPUs.", "r²SCAN single point with band energies, 2 runs (4 atoms, 64 k-points): 6 s (bands at 7 k-points) and 8 s (bands at 48 k-points) on 4 vCPUs (Intel Xeon).", "r²SCAN+SOC single point with band energies (4 atoms, 64 k-points, with a search for the band edges over many further k-points): 6 s on 16 vCPUs (Intel Xeon).", "Together these used 3.4 vCPU-minutes."]}}